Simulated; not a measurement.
{"property": "capture of carriers at a defect's level", "host": "Hf₀.₅Zr₀.₅O₂ in hafnia's polar orthorhombic form, with Hf and Zr in alternate (001) planes", "formula": "HfZrO4", "space_group": "Pc", "defect": "La on a site of Hf next to Ti on a site of Hf", "symbol": "La_Hf–Ti_Hf", "level": "(-2/-3)", "series": ["Capture at the levels of La_Hf–Ti_Hf in Hf₀.₅Zr₀.₅O₂ in hafnia's polar orthorhombic form, with Hf and Zr in alternate (001) planes", "Capture at the (-2/-3) level of La_Hf in Hf₀.₅Zr₀.₅O₂ in hafnia's polar orthorhombic form, with Hf and Zr in alternate (001) planes, alone and with a neighbouring defect", "Capture at the (-2/-3) level of Ti_Hf in Hf₀.₅Zr₀.₅O₂ in hafnia's polar orthorhombic form, with Hf and Zr in alternate (001) planes, alone and with a neighbouring defect"], "method": "Every value is calculated by DFT, and not measured, in our plane-wave PAW DFT code. Each is under its method's name: the screened hybrid HSE06; DD-r²SCAN, which is r²SCAN with a share of 1/ε∞ = 0.205 of unscreened exact exchange; the middle-range hybrid HISS; or plain r²SCAN, whose gap is too narrow. The cell has 144 sites, on r²SCAN's lattice, with one mean-value k-point and smooth cutoffs centred on 510 eV (HSE06 and HISS) and 540 eV (DD-r²SCAN and r²SCAN). Each charge's start came from a search of many sites, shapes and spins in r²SCAN and HSE06, on an earlier build. HSE06 relaxed those starts. To find two states that a downhill path joins, one charge's structure is then given the other charge and relaxed. Each method relaxed both states at those spins, and followed each along the line through the minima, with closed shells kept unpolarised. Lower electronic states were searched for at both minima's structures, and not at the other points. The points take a looser SCF tolerance than the default, which moved a test's energy by under 0.2 meV. Where the carrier leaves its orbital on the defect, the difference of the two curves is extended as a straight line. Levels have Kumagai and Oba's correction (Phys. Rev. B 89, 195205), and count from that method's own band edges. The ions beyond the cell are added, as a second vibration that a point charge displaces, to the relaxation energies, Huang–Rhys factors, light, barriers and cross-sections. Cross-sections follow Alkauskas, Yan and Van de Walle (Phys. Rev. B 90, 075202), on each method's anharmonic curves. All take HSE06's electron–phonon coupling with the bands within 26 meV of the edge, uncorrected for the cell's charge, and a point charge's Sommerfeld factor at HSE06's harmonic mean mass. That analysis is by our own code. There is no spin–orbit coupling, dispersion term, vibrational entropy or narrowing of the gap by vibrations.", "lab_check": {"result": "This kind missed most of the marks that were set before it was compared with measurements. Only its levels passed. The figures are HSE06's, mostly for Si, Ge and GaN, and no gate oxide or silicon nitride was checked.", "levels": "Passed in HSE06 and DD-r²SCAN, and missed in the other two. 55 of 57 were found, and missed by 0.13 eV on average (10% of the gap), and by up to 0.67. DD-r²SCAN's missed by 0.13, HISS's by 0.18 and r²SCAN's by 0.28. Differences within a host missed by 0.14 eV, which is 90% of their mean size, though those over 0.2 eV had the right sign in 93% of pairs. The only three in oxides (Ga₂O₃ and ZnO) were all about 0.4 eV too shallow (34 to 71% of their depth). HSE06's gaps of GaN and AlN are 8% too narrow, and the other hybrids' 5 to 16% too wide. Oxides' gaps may be further off.", "relaxation_energies": "Missed. 20 were too large by 0.17 eV on average (53% of the measured mean), as an offset and not a factor, and the other hybrids' were larger still. In GaN about 0.07 eV of that comes from how the measured ones are defined. Changes within a host were good to 28%, and those over 0.1 eV had the right sign in 96% of pairs. Ten phonon energies were 37% too low, largely as they leave out the ions beyond the cell.", "light": "Missed. All 16 energies were too low, by 0.45 eV on average (17%; DD-r²SCAN's missed by 12% and HISS's by 11%) and by up to 1.3 in ZnO, though changes over 0.2 eV within a host all had the right sign. Ten widths in GaN were within 11% on average, but their order was unreliable.", "cross_sections": "Missed badly. 30 of 44 got a value. The 16 that release under three times their relaxation energy were off by a median factor of 10, and by up to 10⁵. The other 14 were off by a median factor of about 6,000, and by up to 10¹⁰ or more, nearly all too low, as were all 7 at attractive centres.", "barriers": "Missed. The cross-sections' own had a value for only 11, which missed by 0.02 eV on average, or as much as their size. Of the 16 classical barriers on the curves, 8 were under 0.1 eV, and the rest were 0.12 to 2.3 eV. So a high barrier or a small cross-section here doesn't show that the real capture is slow."}, "known_error": "A random sample, of 69 levels of 25 defects, was repeated in HSE06 in a cell about twice as large, at one k-point. In gaps over 2 eV the levels moved by 0.3% of the gap on average, the relaxation energies by 1.5% of their mean and the barriers by 5% of theirs. In narrower gaps those were 1.3%, 7% and 27%, the last mostly in a few cases. Cross-sections typically moved under twofold, but at worst by over 10⁵ (in Ge). By the later, fuller set of those repeats, about one in nine distances between the minima, and one in seven Huang–Rhys factors, moved by 10% or more. Searching 26 crossings in all coordinates changed their barriers by about 20% of their mean, and lowered 5 by over 0.1 eV. In a small cell, VASP's HSE06 repeated 172 sums of the two relaxation energies to 0.3% of their mean in the wider gaps, and to 0.5% in the narrower. In one more it ended in another electronic state, and was 55% higher. A barrier that rests on an extended curve is rough. Searching 61 defects again, with three times the random moves, found a lower state at 7 of their 183 stable charges (4%).", "definitions": "Q is the mass-weighted distance along the straight line from the higher charge's minimum (x = 0) to the lower's (x = 1). A charge's relaxation energy is its energy at the other's structure above its own minimum. Its phonon energy is from the cell's curvature along Q about that minimum, and its Huang–Rhys factor counts the phonons in its relaxation. A barrier on the curves is the least classical energy at which the two states meet, with the carrier at its band's edge. Tunnelling or a crossing off the line can make a real activation energy far lower, and a repulsive centre's field adds to it. Marcus's is (released − λ)²/4λ, for the mean relaxation energy λ, where the two are within twofold. A capture is inverted if it releases more than the final charge's relaxation energy. Light's energies are vertical ones, between the level and that band's edge. They're given where they lie in the gap and both charges keep the carrier on the defect, and don't show that it glows. A width is at half height, for a Gaussian. It takes one vibration along the line for all those in the cell, and so is narrower than they would give wherever soft and stiff ones both take part. A cross-section is for direct capture by many phonons alone, into one final structure, and is the coefficient over √(3kT/m), with the density-of-states mass. It leaves out capture through excited or hydrogen-like states, other vibrations, Auger capture and light, so a real one can be far larger. The carrier is taken to be in its band, though many oxides trap holes by themselves. A host's atom between the sites, with an empty site beside it, has sometimes just swung aside by about 1 Å, with its bonds whole. A small v is a vacancy.", "notes_with_values_in_HSE06_unless_they_name_another_method": ["In this host HSE06 traps a hole with no defect, about 0.35 eV from its band's edge. So a defect binds one only by as much as its level is deeper than that.", "Some of these results are doubtful; see the notes after them."], "band_gap_eV": {"HSE06": 5.62, "DD-r²SCAN": 6.33, "HISS": 6.49, "r²SCAN": 4.47}, "level_above_valence_band_eV": {"HSE06": 5.23, "DD-r²SCAN": 5.53, "HISS": 5.81, "r²SCAN": 4.35}, "distance_between_the_minima_u½Å": {"HSE06": 4.17, "DD-r²SCAN": 3.85, "HISS": 3.47, "r²SCAN": 4.56}, "longest_move_of_an_atom_Å": {"HSE06": 0.61, "DD-r²SCAN": 0.58, "HISS": 0.52, "r²SCAN": 0.67}, "part_of_each_relaxation_energy_from_ions_beyond_the_cell_eV": 0.29, "states": [{"charge": -2, "net_spin_μB": 1, "structure_in_HSE06": "One La lies on a 7-fold site of Hf, with 8 O at 2.23 to 2.95 Å. One Ti lies on a 7-fold site of Hf, with 7 O at 1.98 to 2.28 Å. Those two atoms are 3.63 Å apart.", "relaxation_energy_eV": {"HSE06": 1.02, "DD-r²SCAN": 1.12, "HISS": 1.19, "r²SCAN": 0.84}, "phonon_energy_meV": {"HSE06": 23, "DD-r²SCAN": 25, "HISS": 28, "r²SCAN": 21}, "Huang_Rhys_factor": {"HSE06": 35.0, "DD-r²SCAN": 37.0, "HISS": 36.0, "r²SCAN": 30.0}}, {"charge": -3, "net_spin_μB": 2, "structure_in_HSE06": "One La lies on a 7-fold site of Hf, with 8 O at 2.23 to 2.87 Å. One Ti lies on a 7-fold site of Hf, with 7 O at 2.14 to 2.37 Å. Those two atoms are 3.58 Å apart. Of the host's other atoms, these have drawn together: Zr–O from 3.23 to 2.42 Å.", "relaxation_is_a_rough_one_from_an_extended_curve_in": "r²SCAN", "relaxation_energy_eV": {"HSE06": 0.82, "DD-r²SCAN": 0.88, "HISS": 1.01, "r²SCAN": 0.63}, "phonon_energy_meV": {"HSE06": 21, "DD-r²SCAN": 21, "HISS": 23, "r²SCAN": 20}, "Huang_Rhys_factor": {"HSE06": 29.0, "DD-r²SCAN": 32.0, "HISS": 34.0, "r²SCAN": 21.0}}], "electron_capture": {"reaction": "La_Hf–Ti_Hf(-2) + e⁻ → La_Hf–Ti_Hf(-3)", "centre": "repulsive", "energy_released_eV": {"HSE06": 0.39, "DD-r²SCAN": 0.8, "HISS": 0.68, "r²SCAN": 0.12}, "barrier_rests_on_an_extended_curve_in": "r²SCAN", "barrier_on_the_curves_eV": {"HSE06": 0.08, "DD-r²SCAN": 0.0, "HISS": 0.03}, "Marcus's_barrier_eV": {"HSE06": 0.08, "DD-r²SCAN": 0.01, "HISS": 0.04, "r²SCAN": 0.13}, "absorbed_light_that_frees_the_carrier_eV": {"HSE06": 1.41, "DD-r²SCAN": 1.92, "HISS": 1.87, "r²SCAN": 0.96}, "doubts_on_the_cross_section": "In HISS the curves cross close to the minimum at which the coupling was taken, where a coupling that is linear in the move vanishes, so the cross-section may be off tenfold or more, mostly by being too small.", "direct_multiphonon_cross_section_at_300_K_cm²": {"HSE06": 8e-19, "HISS": 1e-18, "r²SCAN": 2.8e-19}, "its_range_among_the_hybrids_in_decades": 0.1, "in_HSE06": {"coupling_eV_per_u½Å": 0.092, "coupling_taken_at": "La_Hf–Ti_Hf(-2)", "Sommerfeld_factor_at_300_K": 0.0004, "coefficient_at_300_K_cm³_per_s": 7e-12, "cross_section_cm²": {"150 K": 2.1e-20, "450 K": 4.5e-18}, "its_activation_energy_near_300_K_eV": 0.12}}, "hole_capture": {"reaction": "La_Hf–Ti_Hf(-3) + h⁺ → La_Hf–Ti_Hf(-2)", "centre": "attractive", "energy_released_eV": {"HSE06": 5.23, "DD-r²SCAN": 5.53, "HISS": 5.81, "r²SCAN": 4.35}, "barrier_rests_on_an_extended_curve_in": "HSE06, DD-r²SCAN, HISS and r²SCAN", "barrier_on_the_curves_eV": {"HSE06": "over 2.5", "DD-r²SCAN": "over 2.5", "HISS": "over 2.5", "r²SCAN": "over 2.5"}, "Marcus's_barrier_eV": {"HSE06": "over 2.5", "DD-r²SCAN": "over 2.5", "HISS": "over 2.5", "r²SCAN": "over 2.5"}, "emitted_light_eV": {"HSE06": 4.2, "DD-r²SCAN": 4.41, "HISS": 4.62, "r²SCAN": 3.51}, "its_width_at_0_K_eV": {"DD-r²SCAN": 0.47, "HISS": 0.5}, "doubts_on_the_cross_section": "In HSE06 the capture releases over three times its relaxation energy, where one vibration gives far too little, and other routes usually take over. An attractive centre often captures much faster through its hydrogen-like states.", "direct_multiphonon_cross_section_at_300_K_cm²": {"HSE06": "under 1e-24", "DD-r²SCAN": "under 1e-24", "HISS": "under 1e-24", "r²SCAN": "under 1e-24"}, "in_HSE06": {"coupling_eV_per_u½Å": 0.058, "coupling_taken_at": "La_Hf–Ti_Hf(-2)", "Sommerfeld_factor_at_300_K": 27.0}}, "agreement_between_methods": {"the_level_lies": {"in the gap's upper half": "HSE06, DD-r²SCAN, HISS and r²SCAN"}, "the_lower_barrier_on_the_curves_is": {"the electron's": "HSE06, DD-r²SCAN, HISS and r²SCAN"}, "the_electron's_capture_is": {"not inverted": "HSE06, DD-r²SCAN, HISS and r²SCAN"}, "the_hole's_capture_is": {"inverted": "HSE06, DD-r²SCAN, HISS and r²SCAN"}, "range_of_λ_among_the_hybrids_as_percent_of_its_mean": 17}, "atoms_in_HSE06": {"orbital_that_takes_the_carrier": "By Löwdin's projections at x = 0.5 and one k-point, which can make like atoms differ, it has 76% on Ti1 (mostly d), and 2% on the half of the atoms that is furthest from the defect.", "bonds_and_near_distances_that_change_most_Å_from_-2_to_-3": ["Zr2–O1 3.221 → 2.419", "O1–Ti1 1.980 → 2.179", "Zr2–O16 2.151 → 2.308", "Zr2–O14 2.354 → 2.489", "Zr2–O15 2.277 → 2.391", "Zr2–O2 2.103 → 2.014"], "columns": "atom | place at x = 0, in Å from the defect's middle | move to x = 1, in Å | moments at x = 0 and 1, in μB | Bader charges likewise", "nearest_atoms": ["La1 | 1.25 -1.32 0.02 | -0.02 0.04 0.02 | 0.00 0.03 | 2.18 2.17", "Ti1 | -1.25 1.32 -0.02 | 0.01 -0.01 0.02 | 0.87 1.54 | 2.11 1.69", "O1 | 0.36 0.52 -0.86 | -0.25 -0.38 -0.40 | 0.01 0.04 | -1.34 -1.38", "O2 | -2.18 -0.39 -0.76 | -0.09 -0.03 0.05 | 0.01 0.02 | -1.37 -1.35", "O3 | -2.66 2.24 1.24 | -0.05 0.02 0.03 | 0.01 0.03 | -1.38 -1.39", "O4 | -0.65 0.18 1.71 | 0.05 -0.04 0.03 | 0.01 0.02 | -1.37 -1.39", "O5 | -0.04 2.64 1.23 | 0.01 0.07 0.07 | 0.01 0.03 | -1.38 -1.41", "O6 | -0.18 2.82 -1.33 | 0.05 -0.08 -0.01 | 0.01 0.03 | -1.37 -1.40", "O7 | -2.86 2.30 -1.29 | -0.04 0.04 -0.03 | 0.01 0.02 | -1.38 -1.38", "O8 | -0.13 -2.58 1.37 | 0.00 -0.02 0.00 | 0.00 0.00 | -1.37 -1.37", "O9 | 3.23 -0.33 -0.84 | -0.01 0.00 0.00 | 0.00 0.00 | -1.36 -1.37", "O10 | 1.98 -0.38 2.08 | 0.03 0.04 -0.03 | 0.00 0.00 | -1.35 -1.36", "O11 | -0.35 -2.55 -1.35 | 0.00 -0.04 0.01 | 0.00 0.00 | -1.38 -1.37", "O12 | 2.52 -2.90 -1.35 | -0.01 0.02 0.01 | 0.00 0.00 | -1.39 -1.39", "Zr1 | 0.99 1.31 -2.58 | -0.03 -0.03 -0.05 | 0.01 0.02 | 2.72 2.71", "O13 | -0.74 0.24 -3.35 | 0.03 -0.04 -0.22 | 0.00 0.00 | -1.37 -1.36", "Zr2 | -1.63 -1.39 -2.52 | 0.10 0.15 0.13 | 0.01 0.02 | 2.72 2.71", "O14 | 0.02 -2.44 -3.84 | 0.06 -0.03 0.00 | 0.00 0.00 | -1.39 -1.38", "O15 | -2.90 -2.79 -1.26 | 0.00 -0.02 0.03 | 0.00 0.00 | -1.39 -1.38", "O16 | -2.63 -2.78 -3.82 | 0.04 0.04 0.03 | 0.00 0.00 | -1.39 -1.40"]}, "curves_in_HSE06": {"columns": "x | Q in u½Å | the cell's energy in eV above its own minimum, of La_Hf–Ti_Hf(-2) | of La_Hf–Ti_Hf(-3). Brackets mark a point that the curve leaves out, as one charge's electrons are changing their state there or before it, and a dash one that wasn't obtained.", "points": ["-1.28 | -5.32 | 2.622 | –", "-0.98 | -4.06 | 1.425 | –", "-0.68 | -2.81 | 0.632 | –", "-0.37 | -1.54 | 0.173 | (0.797)", "0.00 | 0.00 | 0.000 | 0.538", "0.17 | 0.69 | 0.029 | 0.379", "0.33 | 1.39 | 0.110 | 0.252", "0.50 | 2.08 | 0.233 | 0.152", "0.67 | 2.78 | (0.356) | 0.075", "0.83 | 3.47 | (0.527) | 0.022", "1.00 | 4.17 | (0.738) | 0.000", "1.44 | 6.01 | (1.691) | 0.315", "1.58 | 6.56 | (2.217) | 0.643", "1.76 | 7.34 | (3.337) | 1.478", "1.92 | 7.98 | – | 2.692"]}, "host_crystal": {"primitive_cell_Å": ["0.0000 5.0511 0.0000", "-0.0077 0.0000 5.0781", "5.2654 0.0000 -0.0080"], "supercell_matrix": [[-2, 1, -1], [1, -2, -1], [-1, -2, 1]], "nearest_image_Å": 12.5, "means_over_directions_in_r²SCAN": {"optical_permittivity": 4.88, "static_permittivity": 23.6, "mean_longitudinal_optical_phonon_meV": 83}, "masses_of_one_band_and_valley_in_HSE06": {"electron": {"density_of_states": 1.8, "harmonic_mean": 1.8}, "hole": {"density_of_states": 2.5, "harmonic_mean": 1.7}}}, "notes_on_the_results": {"notes_with_values_in_HSE06_unless_they_name_another_method": ["At the other charge's structure La_Hf–Ti_Hf(-2) has a lower electronic state than the one whose values are given: by 0.05 eV in DD-r²SCAN (net spin 1 μB).", "In the search for starts this pair at -2 and -3 lay above its separated parts at every Fermi level, so there it isn't bound, and would last only while they can't move.", "In HSE06 and r²SCAN the carrier changes its orbital on the defect between the minima. The curves keep to one orbital, so barriers beyond that change are less sure.", "In HSE06 and r²SCAN an atom moves by over 0.6 Å, so one straight vibration describes the change only roughly."]}, "run_times": ["HSE06 relaxation and search for lower electronic states in our DFT code, 3 runs (144 atoms): 46 to 57 s each on one H100.", "HSE06 in our DFT code: both charges' relaxations, the points of both curves, and the searches for lower electronic states (144 atoms): 363 s on one H100.", "HSE06 relaxation of the perfect supercell, and band edges in the primitive cell, in our DFT code (144 atoms): 24 s on one H200.", "HSE06 electron–phonon couplings with the band edges in our DFT code (144 atoms): 216 s on one H100.", "DD-r²SCAN in our DFT code: both charges' relaxations, the points of both curves, and the searches for lower electronic states (144 atoms): 429 s on one H100.", "DD-r²SCAN relaxation of the perfect supercell, and band edges in the primitive cell, in our DFT code (144 atoms): 24 s on one H200.", "HISS in our DFT code: both charges' relaxations, the points of both curves, and the searches for lower electronic states (144 atoms): 449 s on one H100.", "HISS relaxation of the perfect supercell, and band edges in the primitive cell, in our DFT code (144 atoms): 34 s on one H200.", "r²SCAN in our DFT code: both charges' relaxations, the points of both curves, and the searches for lower electronic states (144 atoms): 1,504 s on 32 vCPUs (Intel Xeon 6975P-C).", "r²SCAN relaxation of the perfect supercell, and band edges in the primitive cell, in our DFT code (144 atoms): 17 s on 32 vCPUs (AMD EPYC)."]}